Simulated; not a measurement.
{"formula": "Nb12ZnAl3", "space_group": "Pmmm", "property": "electric field gradients and quadrupole couplings", "method": {"name": "r²SCAN", "program": "dft", "known_error": "In our tests on 74 crystals, 83 quadrupole couplings of various elements lay typically 10% from the measured ones, and within 25% four times in five, though small ones can be far off."}, "notes": ["The gradients are for atoms at rest. Vzz is the tensor's principal value of largest size. A coupling is the size of eQVzz/h, for the isotope's tabulated quadrupole moment Q (Stone, IAEA, INDC(NDS)-0833, 2021). A site's number counts its element's sites in the structure's order."], "caution": "Some of these results are doubtful; see the notes after them.", "structure": {"cell": {"a": 5.174, "b": 5.183, "c": 10.334}, "sites": [["Nb", "2i", 0.2521, 0, 0], ["Nb", "2j", 0.2464, 0, 0.5], ["Nb", "2r", 0, 0.5, 0.1241], ["Nb", "2r", 0, 0.5, 0.3717], ["Nb", "4v", 0.5, 0.2469, 0.2491], ["Zn", "1f", 0.5, 0.5, 0], ["Al", "1h", 0.5, 0.5, 0.5], ["Al", "2q", 0, 0, 0.2504]], "relaxed_in": "r²SCAN", "starting_structure": "a calculated one from the Alexandria database"}, "values": {"sites": {"Nb1": {"Vzz_1e21_V_per_m2": 12.9, "asymmetry": 0.1, "isotope": "93Nb", "quadrupole_coupling_size_MHz": 99.5, "highest_NQR_line_MHz": 16.6}, "Nb2": {"Vzz_1e21_V_per_m2": 15.4, "asymmetry": 0.17, "isotope": "93Nb", "quadrupole_coupling_size_MHz": 119, "highest_NQR_line_MHz": 19.9}, "Nb3": {"Vzz_1e21_V_per_m2": 16.3, "asymmetry": 0.23, "isotope": "93Nb", "quadrupole_coupling_size_MHz": 126, "highest_NQR_line_MHz": 20.9}, "Nb4": {"Vzz_1e21_V_per_m2": 13.5, "asymmetry": 0.05, "isotope": "93Nb", "quadrupole_coupling_size_MHz": 104, "highest_NQR_line_MHz": 17.3}, "Nb5": {"Vzz_1e21_V_per_m2": 13.9, "asymmetry": 0.13, "isotope": "93Nb", "quadrupole_coupling_size_MHz": 108, "highest_NQR_line_MHz": 17.9}, "Zn": {"Vzz_1e21_V_per_m2": -0.4, "asymmetry": 0.95, "isotope": "67Zn", "quadrupole_coupling_size_MHz": 1.19, "highest_NQR_line_MHz": 0.316}, "Al1": {"Vzz_1e21_V_per_m2": -0.08, "asymmetry": 0.54, "Vzz_axis": "along c", "isotope": "27Al", "quadrupole_coupling_size_MHz": 0.29, "highest_NQR_line_MHz": 0.083}, "Al2": {"Vzz_1e21_V_per_m2": 0.0}}}, "ground_state": {"method": "r²SCAN", "program": "dft", "energy_above_hull_meV_per_atom": 46, "magnetic_order": "none"}, "notes_on_the_results": {"notes": ["At Al1, a coarser mesh of k-points changes the gradient by 19%.", "By Löwdin's projections, Al1's p orbital along the axis of Vzz holds 0.82 electrons, and the two across it 0.81 each on average. These counts move charge from anions to cations, so they compare only between sites with like neighbours, and to about 0.03 electron. In our tests an imbalance of under 0.2 electron followed the gradient poorly.", "At Al2, Vzz is under 0.005 in size, and is counted as zero.", "At Nb1, Nb2, Nb3, Nb4, Nb5 and Zn, a coarser mesh of k-points may change the gradient by up to a quarter, or by 0.04 × 10²¹ V/m² where it is small.", "Where the asymmetry is near 1, Vzz's sign and axis say little."]}, "run_times": {"this_property": ["r²SCAN single point with electric field gradients, 2 runs (16 atoms): 17 s (320 k-points) and 24 s (648 k-points) on 16 vCPUs (Intel Xeon).", "r²SCAN single point (16 atoms, 320 k-points): 19 s on 16 vCPUs (Intel Xeon).", "Together these used 16 vCPU-minutes."]}}